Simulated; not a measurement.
{"formula": "Sc8Ag2Al", "space_group": "C2/m", "property": "magnetic ground state among collinear orders", "method": {"name": "r²SCAN", "program": "dft", "known_error": "On metals with no moment on V to Ni or in an f shell in our tests, it told rightly whether a magnet has a net moment or is an antiferromagnet in 4 of 7, gave moments to 7 of 18 that have no magnetic order, and made weak magnets' moments several times too large. Its competing phases and elements may have used any of our builds. Put on one zero, their energies agreed within 0.13 meV per atom in nine of ten, but about one magnetic run in fifty ended in another state."}, "notes": ["The moments are spins alone, and a site's is that within a sphere whose radius is about 0.4 of its atom's shortest bond.", "A label such as Sc1 counts that element's sites, in the structure's order."], "caution": "Some of these results are doubtful; see the notes after them.", "structure": {"cell": {"a": 14.992, "b": 4.791, "c": 7.686, "beta": 118.34}, "sites": [["Sc", "4i", 0.0975, 0, 0.4533], ["Sc", "4i", 0.1823, 0, 0.9541], ["Sc", "4i", 0.3596, 0, 0.8074], ["Sc", "4i", 0.4378, 0, 0.2758], ["Ag", "4i", 0.281, 0, 0.3807], ["Al", "2a", 0, 0, 0]], "relaxed_in": "r²SCAN", "starting_structure": "a calculated one from the Alexandria database"}, "values": {"magnetic_order": "antiferromagnetic", "kind_of_order_is_decided_in_this_method": false, "net_moment_μB_per_formula_unit": 0.0, "site_moments_μB": {"Sc1": [0.15, -0.15], "Sc2": [0.05, -0.05], "Sc3": [0.05, -0.05], "Sc4": [0.16, -0.16]}, "list_of_orders": [{"order": "parallel spins", "energy_meV_per_magnetic_atom": 0}, {"order": "the ground state's order (spins opposed in all of the Sc1–Sc1 pairs at 4.91 Å)", "energy_meV_per_magnetic_atom": 0.6}, {"order": "no moments", "energy_meV_per_magnetic_atom": 7.7}]}, "ground_state": {"method": "r²SCAN", "program": "dft", "energy_above_hull_meV_per_atom": 75}, "notes_on_the_results": {"notes": ["By their coarse meshes of k-points, the list's energies can be several meV off.", "The magnetic order is undecided, since the lowest states are too close to rank with confidence. One of them has a net moment of 1.5 μB per formula unit, and the values are for another. Spins are parallel out to 4.79 Å, and opposed in all of the Sc1–Sc1 pairs at 4.90 Å and in all of the Sc4–Sc4 pairs at 5.38 Å. DFT often gives a metal weak moments that the real one lacks, so this one's may not be real.", "This is the lowest state found from 27 collinear starts. The list's distances and energies, per magnetic atom, are from rougher runs with fewer k-points, on the structure relaxed from parallel spins. With the two compared states relaxed and with the full k-points, this state lies 0.6 meV per magnetic atom below parallel spins. The atoms that count as magnetic here are half of the Sc."]}}